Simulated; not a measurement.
{"formula": "Sr3LaCd4", "space_group": "P4/mmm", "property": "plasma frequency and Fermi velocity", "method": {"name": "r²SCAN", "program": "The DFT code and BoltzTraP2 26.3.1", "known_error": "In our tests on 28 metals, its plasma frequencies missed the measured ones by 13% in the median and were mostly too high, most of all in the magnets Fe and FeSn, at 1.7 and 2.6 times the measured."}, "notes": ["BoltzTraP2 interpolated the bands from 207 irreducible k-points. The sums over the Fermi surface are at 300 K, without spin–orbit coupling. The plasma frequency is Drude's, unscreened. All electrons are taken to have one mean free path λ, which isn't calculated. Correlations that make electrons heavier are left out.", "These are the figures of the magnetic order that is given, and can change much with that order."], "caution": "The crystal's structure or ground state is in some doubt; see the notes after the results.", "structure": {"cell": {"a": 4.007, "c": 16.068}, "sites": [["Sr", "1a", 0, 0, 0], ["Sr", "2g", 0, 0, 0.2528], ["La", "1b", 0, 0, 0.5], ["Cd", "2h", 0.5, 0.5, 0.1253], ["Cd", "2h", 0.5, 0.5, 0.3833]], "relaxed_in": "r²SCAN", "starting_structure": "a calculated one from the Alexandria database"}, "values": {"plasma_frequency_eV": 3.57, "rms_fermi_velocity_1e5_m_per_s": 4.69, "resistivity_times_mean_free_path_1e-16_ohm_m2": 19.7, "lowest_plasma_frequency_eV": 2.68, "highest_plasma_frequency_eV": 3.94, "resistivity_times_mean_free_path_along_best_axis_1e-16_ohm_m2": 16.8, "resistivity_times_mean_free_path_along_worst_axis_1e-16_ohm_m2": 30.5, "spin_polarisation_of_current_percent": -9}, "ground_state": {"method": "r²SCAN", "program": "dft", "energy_above_hull_meV_per_atom": 2, "magnetic_order": "ferromagnetic", "kind_of_order_is_decided_in_this_method": false}, "notes_on_the_results": {"notes": ["The plasma frequency is 3.94 eV in the ab plane and 2.68 along c, with a root mean square of 3.57.", "The resistivity times λ is 16.8 × 10⁻¹⁶ Ω m² in the ab plane and 30.5 along c, with a harmonic mean of 19.7.", "The mean plasma frequency is 2.40 eV for the majority spin and 2.64 eV for the minority spin, which add in squares. In these sums the two spins have 0.37 and 0.34 states per eV and atom, with root-mean-square velocities of 4.37 and 5.02 × 10⁵ m/s. With one relaxation time, the current's spin polarisation is 9%, in favour of the minority spin.", "The remaining notes are on the crystal's structure and ground state.", "The magnetic order is undecided, since a rougher run with opposed spins, which are slight within the atomic spheres, ended near or below parallel spins and wasn't followed up. DFT often gives a metal weak moments that the real one lacks, so this one's may not be real."]}, "run_times": {"this_property": ["r²SCAN single point with band energies, 5 runs (8 atoms, 324 k-points, spin-polarised): from 11 s (bands at 40 k-points) to 25 s (bands at 320 k-points) on 16 vCPUs (AMD EPYC), summing to 83 s.", "BoltzTraP2, band interpolation and Boltzmann transport, 3 runs (8 atoms, 16 bands): from 8 s (40 irreducible k-points) to 9 s (207 irreducible k-points) on 4 vCPUs (Intel Xeon), summing to 26 s.", "Together these used 24 vCPU-minutes."]}}